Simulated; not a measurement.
{"formula": "Te2O5", "space_group": "P2_1", "property": "point defect", "of": {"defect": "C on O's site", "site": ["O", "2a", 0.0336, 0.6477, 0.0966]}, "method": {"name": "r²SCAN supercell at one k-point, searched from several starting structures in PBEsol, corrected for its size, and set against HSE06's band edges", "program": "VASP 6.6.1, with our DFT code for the band edges and the permittivity, and pydefect 0.10.1 for the correction", "known_error": "Twenty-four acceptors' levels were 0.26 eV from measured ones on average, and mostly too deep; formation energies were 0.5 eV off for Schottky and Frenkel pairs, nearly all in halides, and a like calculation of neutral oxygen vacancies was 0.8 eV off."}, "notes": ["The remaining notes are on the crystal's structure and ground state.", "The gap in r²SCAN is typically 20 to 30% too narrow, by our tests."], "caution": "Some of these results are doubtful; see the notes after them.", "structure": {"cell": {"a": 5.411, "b": 4.73, "c": 8.029, "beta": 103.83}, "sites": [["Te", "2a", 0.1378, 0, 0.3785], ["Te", "2a", 0.2562, 0.3866, 0.0106], ["O", "2a", 0.0336, 0.6477, 0.0966], ["O", "2a", 0.1223, 0.3467, 0.4885], ["O", "2a", 0.1676, 0.5798, 0.7932], ["O", "2a", 0.333, 0.2078, 0.2238], ["O", "2a", 0.4692, 0.1464, 0.9085]], "relaxed_in": "r²SCAN", "starting_structure": "a measured one from the Crystallography Open Database"}, "values": {"host_band_gap_eV": 3.17, "stable_charges": [2, 0, -2], "further_charges_may_be_stable": true, "transition_levels": [{"charges": "+2/0", "above_valence_band_eV": 1.59, "below_conduction_band_eV": 1.57}, {"charges": "0/-2", "above_valence_band_eV": 2.9, "below_conduction_band_eV": 0.27}], "formation_energy_with_fermi_level_at_valence_band_top_eV": {"+2": 2.81, "+1": 4.45, "0": 5.99, "-2": 11.79}, "formation_energy_with_fermi_level_in_mid_gap_eV": 5.97, "growth_for_these_energies": {"chemical_potentials_from_elements_at_0_K_eV": {"C": -2.89, "O": -0.6}, "in_equilibrium_with": ["solid Te₄O₉ from the Materials Project", "solid CO₂ from the Materials Project"]}, "capture_of_a_carrier": {"charge_before": 1, "captures": "electron", "zero_phonon_line_eV": 1.63, "relaxation_energy_eV": 1.02, "mean_phonon_energy_meV": 68, "huang_rhys_factor": 15.0, "classical_barrier_to_nonradiative_capture_eV": 0.09, "emission_peak_if_radiative_eV": null, "emission_width_at_300_K_eV": null}}, "ground_state": {"method": "r²SCAN", "program": "our DFT code", "energy_above_hull_meV_per_atom": 0, "magnetic_order": "none"}, "notes_on_the_results": {"notes": ["Charges from +2 to −2 were calculated, in a supercell of 56 atoms whose images lie 9.5 Å apart. There, at one mean-value k-point, away from Γ, VASP relaxed 18 defect structures with PBEsol, and then, with r²SCAN, the best at each charge that the defect held. A relaxation stops, often at its first step in the second functional, once it is predicted to gain under 4 meV more in the first or 8 meV in the second, and that gain is counted. One that runs out of steps may have up to 50 meV left. The size correction (after Kumagai and Oba) uses a static permittivity of 8.6 to 18.9 by axis. Of three sites it is on the one that is lowest at a charge of −2, by 0.75 and 0.87 eV in PBEsol. Its other charges were started only there, and on another site its levels may differ. Of the five sites that O has, only three were calculated.", "Aligned by the mean electrostatic potential, HSE06's valence-band top lies 0.56 eV below r²SCAN's, and its conduction-band bottom 0.25 eV above r²SCAN's, whose gap is 2.36 eV with the supercell's settings. These values leave out spin–orbit coupling, which hardly changes the ground state's gap. Unless it is said below, a deep level stays put while those edges move, so its depth changes by that edge's shift.", "The level (+2/0) takes more than one electron at once, but there the charge +1 lies 0.05 eV higher, so near that a negative U isn't shown. The level (0/−2) is where those two charges cross, but the charge −1 may be stable between them, since the search for a trapped hole found only one that has at most a quarter of its orbital on any one atom, and whose depth this method can't give. Such a carrier can still be a small polaron that one atom shares with its neighbours. By r²SCAN or r²SCAN+rVV10, with the self-interaction taken out, most that we examined had over two thirds of their orbital on seven atoms. The charge of 0 may not be stable at all, since the state at a charge of −1 may lie lower.", "At a charge of −2, it has 1 O at 1.14 Å, where O had 2 Te at 1.96 Å, and lies 2.0 Å off the site, and one O atom has moved 1.5 Å off its site. At a charge of 0, it has 1 O at 1.13 Å, where O had 2 Te at 1.96 Å, and lies 2.2 Å off the site, and one O atom has moved 1.7 Å off its site. At a charge of +2, it has 1 O at 1.14 Å, where O had 2 Te at 1.96 Å, and lies 2.2 Å off the site, and one O atom has moved 1.7 Å off its site.", "By these energies the crystal can't form from O₂ at 1000 K and 1 bar (−1.10 eV for O), so the growth that needs the least of that gas is taken, whether or not it is the best.", "At a charge of +1 the defect can capture an electron from the conduction-band bottom, which frees 1.63 eV. The atoms then move, by 3.2 amu^½ Å in mass-weighted distance, and give 1.02 eV to phonons, so the emission peaks at 0.60 eV. Of that relaxation, 0.28 eV is the correction for the cell's size, mostly for the ions' polarisation beyond it. The motion and its forces are only those within the cell. By the forces that set off that motion, the phonons' mean energy is 68 meV, and so the Huang–Rhys factor is 15. That makes the band 0.62 eV wide at half its height in the cold, and 0.67 eV at 300 K. The two states' parabolas cross 0.09 eV up, which is the classical barrier to capture without light. Any error in HSE06's gap passes into these energies. This capture is at the level (+1/0), 1.54 eV above the valence-band top and 1.63 eV below the conduction-band bottom. That isn't among the levels above, since the state at a charge of +1 misses being stable by 0.05 eV where it comes nearest. In that state, with one unpaired electron and 85% of the atoms' spin on one Te and four O, it has 1 O at 1.14 Å, where O had 2 Te at 1.96 Å, and lies 2.2 Å off the site, and one O atom has moved 1.7 Å off its site. Stiff modes rule the phonons' mean energy, so the Huang–Rhys factor is a lower bound. By these energies so much of what the capture frees goes to phonons that it would hardly give light, so its peak and width are only for information. In our tests in GaN, this method's emission peaks were 0.15 to 0.9 eV too low.", "At a charge of 0 at least one starting structure didn't settle, or rearranged the whole cell, and is left out.", "These further numbers aren't settled. At a charge of −1 the search for a trapped hole found one that is bound by 1.97 eV, but only 25% of it lies on its leading atom. The distortion that traps the hole costs 0.94 eV, so that its light would peak at 0.26 eV.", "At a charge of −2, 0 and +2 it has moved so far that it is really an interstitial beside a vacancy. Only the nearest neighbours are listed, so longer bonds may be left out. HSE06 often makes so wide a gap too narrow, by a few tenths of an eV or, in the widest, by over 2 eV, so levels may lie further from one edge or both than is given, and one just inside the true gap may be missed. The edges' error also passes into the formation energies of charged states, and of those with a shallow or localised carrier."]}, "run_times": {"this_property": ["Our DFT code, r²SCAN single point (14 atoms, 48 k-points): 6 s on 4 vCPUs (AMD EPYC).", "Our DFT code, HSE06 single point with band energies (14 atoms, 48 k-points, bands at 2 k-points): 53 s on 16 vCPUs (AMD EPYC).", "Our DFT code, r²SCAN single point with band energies (14 atoms, 90 k-points, bands at 4 k-points): 9 s on 4 vCPUs (AMD EPYC).", "Our DFT code, r²SCAN DFPT Γ-point phonons, permittivity and Born charges with their ground state (14 atoms, 80 k-points, 80-point k-mesh for the density and further k-points of its own for the field's response): 26 s on 16 vCPUs (AMD EPYC).", "pydefect, finite-size charge corrections, 22 runs: 2 to 3 s each on 4 vCPUs, summing to 50 s.", "Its runs, timed or not, include those on the perfect crystal, and any on an element, but not those behind its hull of competing phases."]}}